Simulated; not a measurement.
{"formula": "TmCd", "space_group": "Pm-3m", "property": "relaxed structure and ground state", "method": {"name": "r²SCAN+rVV10", "program": "our DFT code", "in_general": "The crystal is relaxed with density functional theory in our DFT code, a plane-wave PAW code, using r²SCAN+rVV10, with spin. That is r²SCAN, a meta-GGA functional, with the nonlocal rVV10 term for dispersion forces. DFT starts from a learned potential's guess (PET-MAD or PET-OMat) where that lies near the starting structure, and from the starting structure too where the guess goes far. A few collinear magnetic orders are tried wherever a moment survives, and the relaxation keeps the starting symmetry unless such an order lowers it. All this is at 0 K, for perfectly ordered crystals, without zero-point energy, spin–orbit coupling or a Hubbard U.", "caveats": ["Holding 4f in the core leaves false steps in formation energy. Beyond La's own error against measurement, our sesquioxides in plain r²SCAN are bound too weakly by 0.4 eV for each Pr, 0.25 for Nd and 0.1 for Sm, and too strongly by up to 0.1 for Tb to Er and 0.2 for Tm.", "The steps are smaller in alloys. The energy above competing phases mostly cancels these steps. A frozen 4f shell overstates the lanthanides' contraction. In our r²SCAN tests against measured cells, insulators' volumes were typically 2% too large with Pr or Nd and 1 to 2% too small with Dy to Tm, against 0.5% too large with Y, La or Lu.", "Our PAW files hold the 4f electrons of Tm in the core, as those of a trivalent ion, so its 4f moments and levels are left out unless a method treats that shell by name."]}, "notes": ["Tm is calculated as trivalent, with its 4f electrons held in the core, so their moment and levels are left out. Its PAW file is pslibrary's, regenerated by Quantum ESPRESSO 7.5's atomic code with an added f projector that was set by agreement with VASP.", "Holding 4f in the core leaves false steps in formation energy. Beyond La's own error against measurement, our sesquioxides in plain r²SCAN are bound too weakly by 0.4 eV for each Pr, 0.25 for Nd and 0.1 for Sm, and too strongly by up to 0.1 for Tb to Er and 0.2 for Tm. Gd's and Lu's, with 4f in the valence, are 0.15 and 0.2 too weak on that scale. The steps are smaller in alloys. The energy above competing phases mostly cancels these steps. A frozen 4f shell overstates the lanthanides' contraction. In our r²SCAN tests against measured cells, insulators' volumes were typically 2% too large with Pr or Nd and 1 to 2% too small with Dy to Tm, against 0.5% too large with Y, La or Lu."], "structure": {"cell": {"a": 3.647}, "sites": [["Tm", "1a", 0, 0, 0], ["Cd", "1b", 0.5, 0.5, 0.5]], "relaxed_in": "r²SCAN+rVV10", "starting_structure": "a measured one from the Crystallography Open Database", "before_relaxation": {"space_group": "Pm-3m", "cell": {"a": 3.645}, "sites": [["Tm", "1a", 0, 0, 0], ["Cd", "1b", 0.5, 0.5, 0.5]]}}, "values": {"volume_Å3_per_atom": 24.26, "density_g_per_cm3": 9.63, "band_gap_eV": 0.0, "magnetic_order_without_4f_moments": "none"}, "measured": ["Measured at an unlisted temperature: a = 3.645 Å (Dopovidi Akademii Nauk Ukrains'koi RSR, page 1025, 1966; COD 1524774). The relaxed volume is 0.2% larger."], "notes_on_the_results": {"notes": ["Relaxed TmCd: space group Pm-3m, 2 atoms in the primitive cell, 24.26 Å³ per atom, 9.63 g/cm³", "Neighbours: Tm has 8 Cd at 3.16 Å and 6 Tm at 3.65 Å. Cd has 8 Tm at 3.16 Å and 6 Cd at 3.65 Å.", "Formation energy: −0.386 eV per atom, from hcp Tm (space group P6_3/mmc) and hcp Cd (space group P6_3/mmc).", "Magnetism: no moments. No lower state came from starting with parallel or opposed spins. Tm's 4f moment is left out, since its 4f electrons are held in the core.", "Band gap (r²SCAN+rVV10): none, so it is a metal. The density of states at the Fermi level, averaged over about 0.1 eV, is 0.68 per eV per atom."]}, "run_times": {"this_calculation": ["The learned potential PET-OMat, first guess at the structure, which DFT may not use (2 atoms): 10 s on 4 vCPUs (Intel Xeon).", "Our DFT code, r²SCAN+rVV10 single point, 8 runs: from 3 s (4 atoms, 8×8×8 k-mesh, spin-polarised, light settings) to 7 s (2 atoms, 256 k-points, spin-polarised) on 4 vCPUs, summing to 39 s.", "Our DFT code, r²SCAN+rVV10 relaxation, 2 runs (2 atoms): 5 s (2,048 k-points, 5 steps) and 8 s (4,394 k-points, 6 steps) on 4 vCPUs (AMD EPYC).", "Our DFT code, r²SCAN+rVV10 single point with band energies (2 atoms, 11×11×11 k-mesh, bands at 176 k-points): 5 s on 4 vCPUs (Intel Xeon).", "Together these used 4.5 vCPU-minutes."]}}